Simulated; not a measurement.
{"formula": "Na2CaPbBr6", "space_group": "R3", "property": "refractive index and optical absorption", "method": {"name": "r²SCAN with spin–orbit coupling, by independent particles, with the shift that would give HSE06's gap without the coupling, and without excitons, local fields or phonons", "program": "dft", "known_error": "In our tests it missed 15 measured gaps of compounds of Tl, Pb or Bi by 0.4 eV on average, mostly too low, and eight refractive indices were 4% too high."}, "notes": ["Each transition is smeared by 0.1 eV, which limits how well an onset is placed.", "In our tests on five halides of Tl or Pb, HSE06's gap with the coupling was 0.4 to 1.0 eV narrower than the measured one.", "The remaining notes are on the crystal's structure and ground state.", "Without spin–orbit coupling, the gap in r²SCAN+rVV10 of a halide of Tl or Pb is typically about 10% too narrow.", "With spin–orbit coupling a gap in r²SCAN+rVV10 is usually too narrow, so it needn't be nearer the real one than the gap without."], "values": {"refractive_index_at_long_wavelengths": 1.9, "electronic_permittivity": 3.59, "refractive_index_at_589_nm": 1.97, "refractive_index_at_589_nm_by_polarisation": {"across c": 1.97, "along c": 1.96}, "birefringence_at_long_wavelengths": 0.014, "birefringence_at_589_nm": 0.016, "abbe_number": 17, "onset_of_direct_absorption_at_1_per_μm_eV": 3.97, "onset_above_band_gap_eV": 0.01, "onset_of_direct_absorption_at_10_per_μm_eV": 3.97, "direct_absorption_at_589_nm_per_μm": 0, "efficiency_of_an_ideal_solar_cell_0.5_μm_thick_by_direct_absorption_percent": 0.0}, "structure": {"cell": {"a": 7.377, "c": 19.993}, "sites": [["Na", "3a", 0, 0, 0], ["Na", "3a", 0, 0, 0.496], ["Ca", "3a", 0, 0, 0.691], ["Pb", "3a", 0, 0, 0.1941], ["Br", "9b", 0.0136, 0.7048, 0.5966], ["Br", "9b", 0.0201, 0.3498, 0.7611]], "relaxed_in": "r²SCAN+rVV10", "starting_structure": "a calculated one from the Alexandria database"}, "ground_state": {"method": "r²SCAN+rVV10", "program": "dft", "energy_above_hull_meV_per_atom": 23, "magnetic_order": "none"}, "notes_on_the_results": {"notes": ["Every transition is moved up by 0.45 eV, which without the coupling would make the least direct gap 4.84 eV, as in HSE06. The coupling narrows r²SCAN's least direct gap by 0.87 eV, to 3.52 eV, which the shift makes 3.97 eV. It narrows r²SCAN's band gap by 0.85 eV, and the same change turns the 4.82 eV in HSE06 into 3.96 eV.", "Up to 11 eV, the mean ε₂, smoothed by 0.1 eV, has peaks of 3.4 at 4.1 eV, 4.2 at 5.5 eV and 4.1 at 6.5 eV.", "Without the coupling, by the same functional and shift, absorption would reach 1 per μm at 4.84 eV, which is 0.02 eV above its band gap of 4.82 eV; the index at 589 nm would be 1.93; the Abbe number would be 21.5; a film's efficiency would be 0.0%."]}, "run_times": {"this_property": ["r²SCAN single point, 2 runs (10 atoms): 7 s (3×3×3 k-mesh) and 14 s (5×5×5 k-mesh) on 4 vCPUs (Intel Xeon).", "r²SCAN single point with band energies, 3 runs (10 atoms, 3×3×3 k-mesh): from 13 s (bands at 15 k-points) to 22 s (bands at 42 k-points) on 4 vCPUs (Intel Xeon), summing to 55 s.", "HSE06 single point with band energies (10 atoms, 16 k-points, bands at 3 k-points): 23 s on 16 vCPUs (Intel Xeon).", "r²SCAN+SOC single point with band energies (10 atoms, 3×3×3 k-mesh, with a search for the band edges over many further k-points): 11 s on 16 vCPUs (AMD EPYC).", "r²SCAN+SOC single point with independent-particle optics (10 atoms, 4×4×4 k-mesh, 12×12×12 k-mesh for the optics, 204 bands): 5.6 min on 16 vCPUs (Intel Xeon).", "r²SCAN single point with independent-particle optics (10 atoms, 4×4×4 k-mesh, 12×12×12 k-mesh for the optics, 102 bands): 74 s on 16 vCPUs (Intel Xeon).", "r²SCAN single point with independent-particle optics (10 atoms, 4×4×4 k-mesh, 102 bands, k·p interpolation between the k-points): 36 s on 4 vCPUs (Intel Xeon).", "Together these used 2.1 vCPU-hours."]}}